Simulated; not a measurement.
{"formula": "Rb2WBr4F2", "space_group": "C2/m", "property": "altermagnetism and spin splitting", "method": {"name": "r²SCAN+U+rVV10 (U = 3 eV on W)", "program": "dft", "known_error": "Its classing of a given order agreed with a second analysis for all 137 antiferromagnets in our tests, so it is as sure as the calculated order and structure."}, "notes": ["The values leave out spin–orbit coupling.", "The remaining notes are on the crystal's structure and ground state.", "The magnetic orders were compared without spin–orbit coupling, which is strong on W, and can change which is lowest.", "r²SCAN+U+rVV10 can choose the wrong magnetic order, or give one to a crystal that really has none."], "caution": "The crystal's structure or ground state is in some doubt; see the notes after the results.", "structure": {"cell": {"a": 11.61, "b": 7.417, "c": 5.847, "beta": 102.91}, "sites": [["Rb", "4i", 0.3296, 0, 0.6693], ["W", "2a", 0, 0, 0], ["Br", "8j", 0.0982, 0.2474, 0.8023], ["F", "4i", 0.1364, 0, 0.2624]], "relaxed_in": "r²SCAN+U+rVV10 (U = 3 eV on W)", "starting_structure": "a calculated one from the Alexandria database"}, "values": {"is_altermagnet": false, "largest_spin_moment_within_a_sphere_μB": 0.87}, "ground_state": {"method": "r²SCAN+U+rVV10", "program": "dft", "energy_above_hull_meV_per_atom": 22, "magnetic_order": "antiferromagnetic"}, "notes_on_the_results": {"notes": ["In the calculated order, spins are opposed in all of the W–W pairs at 5.85 Å and in half at 6.89 Å. The real crystal's pattern can be another.", "It isn't an altermagnet, since a translation takes one spin's atoms to the other's, which makes the two spins' bands the same at every k-point. None of the orders that were searched is one.", "The remaining notes are on the crystal's structure and ground state.", "The gap in r²SCAN+U+rVV10 may be too narrow, but a U on Mo or W can also open a gap in a crystal that is really a metal."]}}